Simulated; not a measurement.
{"material": "BaRu2P2", "space_group": "I4/mmm (139)", "method": "Plane-wave PAW DFT in our DFT code, on a perfect, fully ordered crystal, which may really be disordered, or stable only at another pressure or temperature. The main method, r²SCAN, relaxed it at 0 K within its space group, and searched its primitive cell for a lower electronic or magnetic state. Its Fermi surface is in r²SCAN, PBEsol, LAK (the meta-GGA of Lebeda, Aschebrock and Kümmel), HSE06 and r²SCAN with spin–orbit coupling, all from that structure and any moments, with no further search. Spin–orbit coupling is left out unless it's named. The interpolated bands were cut into sheets at a row of energies, for a thermal mean at 295 K, and Chambers's formula was summed over the electrons' semiclassical orbits on them, without magnetic breakdown. Except in any section on phonons, the scattering isn't calculated. Every state is assumed to have either the same mean free path λ or the same relaxation time, whose size then cancels from the weak-field Hall coefficient.", "definitions": "The Hall tensor R is that of E = (R B) × J, and is negative for electrons. Its mean is a third of its trace. The Hall density is 1/|eR|, from that mean, and counts the carriers only for a single round pocket. ρλ is the resistivity times an equal path, and its mean is that of the mean conductivity. The Hall mobility is the size of the mean R over the mean resistivity, so in an anisotropic metal it mixes directions. It's left out where the anisotropy is extreme, or puts it above the mobility for every choice of axes. The ballistic conductance is per area of the named plane. x lies along a, y in the plane of a and b, and z at right angles to both.", "tests": "Our tests, as shares of a Hall tensor's largest component (or of 0.5e-10 m³/C, if that is more), for assumed scattering: in the main method, finer meshes and sheets moved about 4,000 metals' tensors at 0 K by a median 0.3%, about one in 100 by over 10%, and the worst by 56%. Our own sum over the triangles stands in for the orbits where the usual sheets failed, where ρλ differs over tenfold between directions, or where the tensors at 0 and 295 K lie very far apart. In PBEsol, VASP with BoltzTraP2 repeated 131 cells of up to 8 atoms within a median 2.5% for equal paths and 5% for equal times, though a tenth were over about 20% off, and the worst 73%. The finer settings moved the mean transverse magnetoresistance at 100 T nm by a median 0.3% of itself and up to 20%, where it's over 0.001%. HSE06's k-mesh is twice as coarse as the others', and neither it nor the phonons' meshes were tested.", "lab_check": "Our Hall coefficients missed their lab check, which was fixed beforehand for equal paths. In 15 nonmagnetic compounds at room temperature, two of them silicides and none an aluminide, the main method's differed from the measured ones by a median 59%, with one sign wrong, and 5 of 14 elements' signs were wrong too. For equal times the compounds' differed by 57%, with no sign wrong. With the phonons' own scattering they differed by 39%, with no sign wrong, in the 14 that gave a value. Most of the measurements are of films or were read off figures, and three doubtful ones were left out. Other studies of three of our worst misses, which we looked for only afterwards, differ from those used by up to tenfold and lie nearer to ours, so these figures may overstate our errors up to twofold.", "series": ["Crystals in I4/mmm with 2 P, 2 Ru and 1 X in the primitive cell: Hall coefficients", "Crystals in I4/mmm with 1 Ba, 2 P and 2 X in the primitive cell: Hall coefficients"], "with_the_phonons'_scattering": "Its phonons weren't calculated, so its stability is unchecked too.", "Hall_coefficient_at_295_K_for_assumed_scattering_1e-10_m3_C": {"r²SCAN": {"equal_mean_free_paths": {"field along a": 4.34, "field along c": -2.04, "mean": 2.22}, "equal_relaxation_times": {"field along a": 4.42, "field along c": -6.32, "mean": 0.838}}, "PBEsol": {"equal_mean_free_paths": {"field along a": 4.63, "field along c": -2.94, "mean": 2.11}, "equal_relaxation_times": {"field along a": 4.54, "field along c": -6.4, "mean": 0.895}}, "LAK": {"equal_mean_free_paths": {"field along a": 3.99, "field along c": -1.38, "mean": 2.2}, "equal_relaxation_times": {"field along a": 3.95, "field along c": -5.95, "mean": 0.65}}, "HSE06": {"equal_mean_free_paths": {"field along a": 6.74, "field along c": -7.17, "mean": 2.1}, "equal_relaxation_times": {"field along a": 5.25, "field along c": -10.8, "mean": -0.088}}, "r²SCAN with spin–orbit coupling": {"equal_mean_free_paths": {"field along a": 4.22, "field along c": -1.94, "mean": 2.17}, "equal_relaxation_times": {"field along a": 4.47, "field along c": -6.15, "mean": 0.928}}}, "its_mean_for_equal_paths": {"sign": "All 5 methods with a value have it positive, though they share that assumption.", "range_across_methods_1e-10_m3_C": 0.12, "as_percent_of_their_mean_size": 5.6, "equal_times_give_the_opposite_sign_in": ["HSE06"]}, "from_that_mean": {"r²SCAN": {"sign": "as of holes", "Hall_density_1e22_per_cm3": 2.81, "Hall_density_per_atom": 0.561, "Hall_mobility_for_each_nm_of_path_cm2_V_s": 0.944}, "PBEsol": {"sign": "as of holes", "Hall_density_1e22_per_cm3": 2.96, "Hall_density_per_atom": 0.59, "Hall_mobility_for_each_nm_of_path_cm2_V_s": 0.899}, "LAK": {"sign": "as of holes", "Hall_density_1e22_per_cm3": 2.84, "Hall_density_per_atom": 0.566, "Hall_mobility_for_each_nm_of_path_cm2_V_s": 0.931}, "r²SCAN with spin–orbit coupling": {"sign": "as of holes", "Hall_density_1e22_per_cm3": 2.88, "Hall_density_per_atom": 0.574, "Hall_mobility_for_each_nm_of_path_cm2_V_s": 0.925}}, "by_band_in_r²SCAN_for_equal_paths": {"about": "The bands near the Fermi level, upwards in energy, but for those with next to no part. Two that a screw axis sticks together on a face of the zone count as one.", "bands": [{"percent_of_the_conductivity": 0.0, "part_of_the_mean_Hall_coefficient_1e-10_m3_C": 0.015}, {"percent_of_the_conductivity": 13.7, "part_of_the_mean_Hall_coefficient_1e-10_m3_C": 1.61}, {"percent_of_the_conductivity": 37.5, "part_of_the_mean_Hall_coefficient_1e-10_m3_C": 3.45}, {"percent_of_the_conductivity": 25.9, "part_of_the_mean_Hall_coefficient_1e-10_m3_C": -1.37}, {"percent_of_the_conductivity": 22.9, "part_of_the_mean_Hall_coefficient_1e-10_m3_C": -1.49}]}, "magnetoresistance": {"about": "The rise of the resistivity in a field, in % and to no finer than 0.001, for equal paths. It depends only on the field times the path. A mean is over fields and currents along x, y and z. These values have no lab check.", "transverse_mean": {"r²SCAN": {"100 T nm": 0.39, "1000 T nm": 23.0}, "PBEsol": {"100 T nm": 0.38, "1000 T nm": 21.0}, "LAK": {"100 T nm": 0.4, "1000 T nm": 25.0}, "HSE06": {"100 T nm": 0.39, "1000 T nm": 20.0}, "r²SCAN with spin–orbit coupling": {"100 T nm": 0.36, "1000 T nm": 23.0}}, "longitudinal_mean": {"r²SCAN": {"100 T nm": 0.12, "1000 T nm": 4.7}, "PBEsol": {"100 T nm": 0.13, "1000 T nm": 5.1}, "LAK": {"100 T nm": 0.12, "1000 T nm": 4.5}, "HSE06": {"100 T nm": 0.12, "1000 T nm": 4.0}, "r²SCAN with spin–orbit coupling": {"100 T nm": 0.11, "1000 T nm": 4.5}}, "in_r²SCAN_at_100_T_nm": {"field along x": {"current along x": 0.091, "current along y": 0.14, "current along z": 0.38}, "field along y": {"current along x": 0.14, "current along y": 0.091, "current along z": 0.38}, "field along z": {"current along x": 0.65, "current along y": 0.65, "current along z": 0.18}}}, "Fermi_surface": {"r²SCAN": {"rho_lambda_1e-16_ohm_m2": {"along a": 20.2, "along c": 35.0, "mean": 23.5}, "mean_speed_1e5_m_s": 5.37, "ballistic_conductance_1e15_S_m2": {"(001)": 0.231, "(100)": 0.351, "(110)": 0.341, "(101)": 0.345, "(111)": 0.337}}, "PBEsol": {"rho_lambda_1e-16_ohm_m2": {"along a": 20.8, "along c": 31.4, "mean": 23.5}, "mean_speed_1e5_m_s": 5.16, "ballistic_conductance_1e15_S_m2": {"(001)": 0.248, "(100)": 0.343, "(110)": 0.333, "(101)": 0.341, "(111)": 0.331}}, "LAK": {"rho_lambda_1e-16_ohm_m2": {"along a": 19.6, "along c": 40.2, "mean": 23.6}, "mean_speed_1e5_m_s": 5.37, "ballistic_conductance_1e15_S_m2": {"(001)": 0.212, "(100)": 0.357, "(110)": 0.349, "(101)": 0.349, "(111)": 0.343}}, "HSE06": {"rho_lambda_1e-16_ohm_m2": {"along a": 25.1, "along c": 32.8, "mean": 27.3}, "mean_speed_1e5_m_s": 6.15, "ballistic_conductance_1e15_S_m2": {"(001)": 0.219, "(100)": 0.285, "(110)": 0.278, "(101)": 0.287, "(111)": 0.279}}, "r²SCAN with spin–orbit coupling": {"rho_lambda_1e-16_ohm_m2": {"along a": 20.0, "along c": 35.6, "mean": 23.4}, "mean_speed_1e5_m_s": 5.31, "ballistic_conductance_1e15_S_m2": {"(001)": 0.23, "(100)": 0.353, "(110)": 0.345, "(101)": 0.347, "(111)": 0.34}}}, "at_0_K": {"Hall_coefficient_1e-10_m3_C": {"r²SCAN": {"equal_mean_free_paths": {"field along a": 4.08, "field along c": -1.51, "mean": 2.22}, "equal_relaxation_times": {"field along a": 4.48, "field along c": -6.35, "mean": 0.871}}}, "largest_change_of_a_component_with_finer_meshes_and_sheets_in_r²SCAN": {"equal_mean_free_paths": {"1e-10_m3_C": 0.006, "percent_of_the_largest_component": 0.1}, "equal_relaxation_times": {"1e-10_m3_C": 0.004, "percent_of_the_largest_component": 0.1}}}, "copper_calculated_likewise": {"Hall_coefficient_at_295_K_1e-10_m3_C": {"with_the_phonons'_scattering": {"r²SCAN": -0.399, "PBEsol": -0.389, "RPBE": -0.477}, "equal_mean_free_paths": {"r²SCAN": -0.357, "PBEsol": -0.358, "LAK": -0.35, "HSE06": -0.375}, "equal_relaxation_times": {"r²SCAN": -0.452, "PBEsol": -0.453, "LAK": -0.444, "HSE06": -0.472}}, "transverse_magnetoresistance_at_100_T_nm_percent": {"r²SCAN": 0.027, "PBEsol": 0.027, "LAK": 0.027, "HSE06": 0.028}}, "structure_in_r²SCAN": {"conventional_cell": {"lengths_A": [4.0343, 4.0343, 12.2476], "angles_deg": [90.0, 90.0, 90.0]}, "primitive_vectors_A": [[-2.0171, 2.0171, 6.1238], [2.0171, -2.0171, 6.1238], [2.0171, 2.0171, -6.1238]], "fractional_sites": [["Ba", 0.0, 0.0, 0.0], ["Ru", 0.75, 0.25, 0.5], ["Ru", 0.25, 0.75, 0.5], ["P", 0.3423, 0.3423, 0.0], ["P", 0.6577, 0.6577, 0.0]]}, "run_times": ["r²SCAN relaxation of the crystal, with a search for lower electronic states, in our DFT code (5 atoms): 498 s on 32 vCPUs (Intel Xeon).", "r²SCAN Fermi sheets at 295 K, with their orbits in a magnetic field, in our DFT code (5 atoms): 89 s on 16 vCPUs (Intel Xeon).", "r²SCAN Fermi sheets at 0 K, with their orbits in a magnetic field, in our DFT code, 2 runs (5 atoms): 26 to 81 s each on 16 vCPUs (Intel Xeon).", "PBEsol Fermi sheets at 295 K, with their orbits in a magnetic field, in our DFT code (5 atoms): 60 s on 16 vCPUs (Intel Xeon).", "LAK Fermi sheets at 295 K, with their orbits in a magnetic field, in our DFT code (5 atoms): 35 s on 16 vCPUs (AMD EPYC).", "HSE06 Fermi sheets at 295 K, with their orbits in a magnetic field, in our DFT code (5 atoms): 59 s on 16 vCPUs (AMD EPYC).", "r²SCAN with spin–orbit coupling Fermi sheets at 295 K, with their orbits in a magnetic field, in our DFT code (5 atoms): 83 s on 16 vCPUs (Intel Xeon)."]}